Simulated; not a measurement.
{"step": "Si–O + H₂O → Si–OH + H–O", "site": "one of the stack's own Si–O bonds", "place": "0.8 Å into the amorphous SiO₂ from interface 1, strained Si₀.₇₅Ge₀.₂₅(001) under SiO₂", "stack": "SiO₂ on strained Si₀.₇₅Ge₀.₂₅(001)", "series": ["the reactions of one bond (at Si131–O190, one of the stack's own Si–O bonds) in a stack of SiO₂ on strained Si₀.₇₅Ge₀.₂₅(001), by the reagent", "the step X–Y + H₂O → X–OH + H–Y (X and Y are the bond's own atoms), at the bonds of one interface in a stack of SiO₂ on strained Si₀.₇₅Ge₀.₂₅(001), at interface 1, strained Si₀.₇₅Ge₀.₂₅(001) under SiO₂"], "model": "The clean cell has 208 atoms and is 10.9 × 10.9 Å in the plane. It repeats 18 Å of Si₀.₇₅Ge₀.₂₅ and 12 Å of amorphous SiO₂, with no vacuum. In the plane the Si₀.₇₅Ge₀.₂₅ has r²SCAN's lattice constant of Si (a = 5.444 Å). The alloy is ordered, but its atoms that bond to the film's anions are all Si, and so are those that bear H. Its band edges are those of a 16-atom cell of another order, which in r²SCAN lay within 0.06 eV (about 10% of the gap) of the mean of six random 64-atom ones. The film is one small, fully bonded network of about 2.2 g/cm³, which stands in for the glass. The channel's atoms with one, two and three bonds to O number 2, 5 and 2 at interface 1, and 2, 5 and 0 at interface 2. The cell has the bonds of a model of SiO₂ on Si(001). That is one of 48 networks that were annealed by switching bonds under a model of springs, with six H atoms on chosen sorts of site. The learned potential PET-MAD relaxed the lowest, and r²SCAN chose among eight for a low energy, a clean gap, a small field in the channel and a usual density. The cell was aged until 47 anneals and pushes with PET-MAD proposed nothing that r²SCAN put 0.01 eV lower. r²SCAN then relaxed its atoms and its period. A real interface has many local structures, and this is only one. The disorder of so small a cell leaves a built-in field of about 0.5 V/nm in the film, in HSE06, which shifts its levels with depth. The alloy's order has two planes of pure Si and two of half Ge in turn, which a trend with depth will follow. The three planes beside interface 2 have no Ge.", "method": "Plane-wave PAW DFT in our DFT code, with waves that fade out about a cutoff of 510 eV and end at 561, the one k-point (¼, ¼, ¼) and 0.01 eV of Gaussian smearing. A model of springs sketched routes for this step, with its possible partners and the sides from which they meet. PET-MAD and another learned potential followed those, and proposed 7 routes. The meta-GGA r²SCAN took a single point at each one's top, and relaxed the ends of each, with all atoms free in a fixed lattice. It ran a climbing-image nudged elastic band of five inner images on 3 of them, and the one with about the lowest top is given, with a preference for the named bonds and for low ends. The screened hybrid HSE06 then relaxed that route's ends and band again. The values in the double range-separated hybrid HISS are single points on HSE06's structures. The values in r²SCAN+rVV10 and the GGA RPBE are single points on r²SCAN's structures. The periodic images of each stage's fitted dipole are removed by this study's own model of layered dielectrics. Every functional's start, top and end were solved with a search for lower electronic states. This is one step at one site of one model, and another mechanism can be lower. The energies have no vibrations, tunnelling or temperature.", "known_errors": "Against 10 measured activation energies of H₂'s reaction with dangling bonds and of the H's loss, with zero-point terms, HSE06 was 0.35 eV off on average (16% of their size). That missed our marks, but beat predicting no change between like cases. The others' mean misses were: HISS 0.36 eV (17%), r²SCAN 0.39 eV (18%). At the Si and Ge of a channel, its barriers counted from H₂ in the gas were on average 0.33 eV too low (21%), and its energies to free an H atom 0.48 eV too high (18%). Some of the measured barriers count from H₂ dissolved in the oxide, which could move that first error by 0.1 eV (6%) either way. Those are all in Si, SiGe, SiC or SiO₂, and no other material's, passivant's or step's energy was checked. In 162 cases drawn at random, a wider search from another seed found a top over 0.1 eV lower in r²SCAN for 11, by up to 1.05 eV (65% of its barrier). In 124 cases, VASP's r²SCAN barrier on the same structures differed by 0.01 eV on average (0.9%).", "notes": ["In HSE06 and r²SCAN the step between the relaxed ends differs from its name, as Si99–O209 also forms."], "conventions": "The reaction energy is the end's less the start's. Each is this route's own local minimum, with the reactants or the products side by side, and their lowest form can lie well under it. Atoms keep their numbers in the clean stack, but for added ones and the site's own H, which follow those, and z runs across the layers. Each near atom is given in one periodic image, so a bond may cross the cell's edge. An IAO charge is an atom's charge in our DFT code's intrinsic atomic orbitals.", "bonds_in_HSE06": {"broken": ["Si131–O190", "O209–H211"], "formed": ["Si99–O209", "Si131–O209", "O190–H211"]}, "barrier_eV": {"HSE06": 2.04, "HISS": 2.18, "r²SCAN": 2.08, "r²SCAN+rVV10": 2.08, "RPBE": 1.96}, "reverse_barrier_eV": {"HSE06": 0.5, "HISS": 0.51, "r²SCAN": 0.52, "r²SCAN+rVV10": 0.53, "RPBE": 0.47}, "reaction_energy_eV": {"HSE06": 1.54, "HISS": 1.67, "r²SCAN": 1.57, "r²SCAN+rVV10": 1.55, "RPBE": 1.49}, "eV over the neutral site alone and H₂O in the gas": {"start": {"HSE06": 0.02, "HISS": -0.08, "r²SCAN": -0.21, "r²SCAN+rVV10": -0.41, "RPBE": 0.49}, "top": {"HSE06": 2.06, "HISS": 2.1, "r²SCAN": 1.87, "r²SCAN+rVV10": 1.67, "RPBE": 2.45}, "end": {"HSE06": 1.56, "HISS": 1.59, "r²SCAN": 1.36, "r²SCAN+rVV10": 1.14, "RPBE": 1.98}}, "agreement_of_the_functionals": {"spread_of_the_barrier": "0.22 eV, or 11% of HSE06's barrier", "all_give_the_reaction_energy_one_sign": true}, "paths": {"HSE06": {"distance_along_it_angstrom": [0.0, 1.4, 2.84, 4.04, 5.31, 6.37, 7.4], "uncorrected_energy_eV": [0.0, 0.23, 0.55, 2.04, 1.85, 1.7, 1.55], "lengths_angstrom": {"Si99–O209": [3.11, 2.99, 2.99, 3.06, 2.75, 2.31, 1.92], "Si131–O190": [1.61, 1.61, 1.65, 1.88, 2.04, 2.51, 2.84], "Si131–O209": [3.6, 3.04, 2.12, 1.76, 1.69, 1.68, 1.7], "O190–H211": [2.91, 2.71, 2.26, 1.07, 0.97, 0.96, 0.96], "O209–H211": [0.96, 0.96, 0.96, 1.4, 2.11, 2.21, 2.3]}}, "r²SCAN": {"distance_along_it_angstrom": [0.0, 1.41, 2.77, 4.01, 5.22, 6.42, 7.33], "uncorrected_energy_eV": [0.0, 0.23, 0.55, 2.08, 1.87, 1.71, 1.58], "lengths_angstrom": {"Si99–O209": [3.1, 2.95, 2.95, 3.02, 2.75, 2.19, 1.92], "Si131–O190": [1.61, 1.61, 1.65, 1.88, 2.02, 2.45, 2.82], "Si131–O209": [3.59, 3.03, 2.15, 1.77, 1.69, 1.69, 1.7], "O190–H211": [2.94, 2.73, 2.31, 1.07, 0.98, 0.97, 0.97], "O209–H211": [0.96, 0.96, 0.97, 1.41, 2.12, 2.26, 2.3]}}}, "hydrogen's_vibrations_in_r²SCAN": {"moving_atoms_with_all_others_held": ["H211"], "harmonic_modes_per_cm": {"start": [405, 1136, 3673], "top": [450, 1349, 2179], "end": [567, 917, 3618]}, "note": "The top's unstable mode needs atoms that are held here, so it isn't among these, and the top's zero-point term keeps a mode too many.", "zero_point_energy_to_add_eV": {"barrier": {"H": -0.077, "D": -0.054}, "reverse_barrier": {"H": -0.07, "D": -0.049}, "reaction_energy": {"H": -0.007, "D": -0.005}}}, "rates": {"about": "Estimates as (kT/h) exp(−barrier/kT), with any zero-point term above, and with no entropy or tunnelling. They are for atoms that already lie as at that end, so the supply of a reactant isn't in them. A barrier under 0.15 eV has none, nor has a path with no top between its ends, or an end that is held or that lies over a dip. The isotope ratio is from the harmonic partition functions of the modes above. An error of 0.1 eV is a factor of 18 at 125 °C, and of 6 at 400 °C.", "forward at 125 °C": {"log10_per_second": {"HSE06": -11.9, "HISS": -13.7, "r²SCAN": -12.4, "r²SCAN+rVV10": -12.4, "RPBE": -10.9}, "spread_in_decades": 2.8, "rate_over_that_with_D_for_every_moving_H": 2.0}, "forward at 400 °C": {"log10_per_second": {"HSE06": -1.5, "HISS": -2.6, "r²SCAN": -1.8, "r²SCAN+rVV10": -1.8, "RPBE": -1.0}, "spread_in_decades": 1.6, "rate_over_that_with_D_for_every_moving_H": 1.5}, "reverse at 125 °C": {"log10_per_second": {"HSE06": 7.5, "HISS": 7.3, "r²SCAN": 7.2, "r²SCAN+rVV10": 7.1, "RPBE": 7.9}, "spread_in_decades": 0.8, "rate_over_that_with_D_for_every_moving_H": 1.8}, "reverse at 400 °C": {"log10_per_second": {"HSE06": 9.9, "HISS": 9.9, "r²SCAN": 9.8, "r²SCAN+rVV10": 9.7, "RPBE": 10.2}, "spread_in_decades": 0.5, "rate_over_that_with_D_for_every_moving_H": 1.4}}, "electrons_in_HSE06": {"gap of Si₀.₇₅Ge₀.₂₅, eV": 0.91, "start": {"iao_charges": {"O209": -0.77, "H210": 0.4, "H211": 0.4, "Si131": 1.82, "O190": -0.9}}, "top": {"iao_charges": {"O209": -0.84, "H210": 0.39, "H211": 0.41, "Si131": 1.78, "O190": -0.79}}, "end": {"iao_charges": {"O209": -0.74, "H210": 0.42, "H211": 0.39, "Si131": 1.82, "O190": -0.84}}}, "ends_in_HSE06": {"start": [{"atom": "O209", "bonds_angstrom": {"H210": 0.96, "H211": 0.961}, "bond_angles_degrees": [105.9]}, {"atom": "H210", "bonds_angstrom": {"O209": 0.96}}, {"atom": "H211", "bonds_angstrom": {"O209": 0.961}}, {"atom": "Si131", "bonds_angstrom": {"O190": 1.611, "O204": 1.616, "O196": 1.622, "O191": 1.632}, "bond_angles_degrees": [106.3, 108.3, 109.9, 110.0, 110.4, 111.7]}, {"atom": "O190", "bonds_angstrom": {"Si131": 1.611, "Si99": 1.629}, "bond_angles_degrees": [148.3]}], "end": [{"atom": "O209", "bonds_angstrom": {"H210": 0.971, "Si131": 1.701, "Si99": 1.924}, "bond_angles_degrees": [108.8, 115.9, 122.1]}, {"atom": "H210", "bonds_angstrom": {"O209": 0.971}}, {"atom": "H211", "bonds_angstrom": {"O190": 0.963}}, {"atom": "Si131", "bonds_angstrom": {"O191": 1.599, "O196": 1.603, "O204": 1.607, "O209": 1.701}, "bond_angles_degrees": [92.7, 107.8, 108.6, 114.6, 115.2, 117.4]}, {"atom": "O190", "bonds_angstrom": {"H211": 0.963, "Si99": 1.692}, "bond_angles_degrees": [115.4]}]}, "near_atoms_in_HSE06_angstrom": {"start": {"H211": [0.25, -2.22, -0.04], "O190": [-0.62, 0.49, -0.67], "O209": [-0.67, -2.46, 0.03], "Si131": [-1.98, 0.89, 0.09], "Si99": [0.09, -0.19, -1.96], "H210": [-0.99, -2.09, 0.85], "O208": [1.33, -1.15, -1.43], "O204": [-1.56, 1.31, 1.59], "O183": [1.32, 0.37, 2.69], "O200": [3.01, 0.73, 0.72], "O196": [-2.65, 2.19, -0.63], "O191": [-3.01, -0.37, 0.13], "O166": [-0.15, -1.92, 2.8], "Si117": [2.83, 0.84, 2.33], "Ge91": [-1.52, -1.37, -3.25], "Si98": [2.5, -2.17, -2.01], "Si92": [1.11, 1.39, -3.36], "Si105": [3.61, 1.77, -0.41], "Si134": [-1.67, 2.59, 2.57], "H109": [-3.14, -2.76, -0.79], "Si100": [2.25, 2.83, -1.94], "H106": [1.31, 3.76, -1.25], "O203": [3.28, -2.78, -0.72], "Si102": [-2.54, -3.15, -2.08], "O108": [0.64, -4.15, -1.63], "Si124": [0.08, -3.55, 2.96], "Si104": [-3.21, 2.98, -1.95], "O157": [1.51, -3.88, 2.27], "Si125": [-4.6, -0.75, 0.35], "O177": [-1.12, -4.3, 2.21], "Si97": [-0.9, -4.7, -1.51], "O179": [-3.24, 2.85, 2.85], "O197": [-1.34, -5.42, -0.13]}, "top, those over 0.1 Å from the start": {"H211": [0.0, 0.0, 0.0], "O190": [-0.24, 0.73, -0.74], "O209": [-0.98, -0.81, 0.59], "Si131": [-1.87, 0.65, 0.19], "Si99": [0.24, -0.12, -2.13], "H210": [-1.05, -1.22, 1.46], "O208": [1.38, -1.13, -1.52], "O196": [-2.41, 2.0, -0.71], "O191": [-3.23, -0.26, 0.01], "O166": [-0.18, -1.88, 2.89], "Si92": [1.22, 1.43, -3.51], "H109": [-2.98, -2.73, -0.71], "H106": [1.27, 3.79, -1.39], "O203": [3.3, -2.87, -0.78], "Si104": [-3.11, 2.85, -1.9], "Si125": [-4.73, -0.76, 0.3], "O177": [-1.1, -4.18, 2.07]}, "end, those over 0.1 Å from the start": {"H211": [0.69, 1.07, 0.31], "O190": [0.57, 1.31, -0.61], "O209": [-0.98, -0.38, -0.33], "Si131": [-2.09, 0.78, 0.22], "Si99": [0.33, 0.02, -1.68], "H210": [-1.44, -1.23, -0.42], "O208": [1.42, -1.15, -1.31], "O183": [1.29, 0.5, 2.64], "O200": [3.09, 0.79, 0.79], "O196": [-2.44, 1.99, -0.77], "O191": [-3.26, -0.3, 0.39], "O166": [-0.15, -1.78, 2.62], "Si117": [2.84, 0.94, 2.39], "Ge91": [-1.32, -1.21, -3.18], "Si134": [-1.69, 2.71, 2.55], "H109": [-2.87, -2.65, -0.76], "H106": [1.41, 3.86, -1.35], "O203": [3.35, -2.91, -0.76], "Si102": [-2.44, -3.05, -2.13], "Si124": [0.03, -3.4, 2.79], "Si104": [-3.12, 2.9, -1.99], "O157": [1.5, -3.79, 2.22], "Si125": [-4.81, -0.78, 0.4], "O177": [-1.09, -4.12, 1.9], "O179": [-3.28, 2.94, 2.75], "O197": [-1.45, -5.46, -0.25]}}, "other_routes_in_r²SCAN": ["Its top lies 0.04 eV over the given one's, and in it Si131–O190 doesn't change as named and Si99–O209 also forms.", "Its top lies 0.04 eV over the given one's, and in it Si131–O190 doesn't change as named and Si99–O209 also forms."], "run_times": ["r²SCAN relaxation in our DFT code (208 atoms): 37 s on 16 vCPUs (AMD EPYC).", "r²SCAN single point with a search for lower states in our DFT code, 4 runs (208 to 211 atoms): 97 to 379 s each on 16 vCPUs (AMD EPYC, Intel Xeon).", "sketches of the reaction's routes from a model of springs: 3 s on 2 vCPUs (AMD EPYC).", "searches for saddles and their ends with a learned potential, and not DFT (211 atoms): 39 s on one shared H100.", "r²SCAN single point in our DFT code, 7 runs (211 atoms): 27 to 88 s each on 16 vCPUs (AMD EPYC, AMD EPYC 9755, Intel Xeon).", "r²SCAN relaxation of a reaction's end in our DFT code, 14 runs (211 atoms): 75 to 215 s each on 16 vCPUs (AMD EPYC, AMD EPYC 9755, Intel Xeon).", "search of the reaction's routes with the learned potential PET-MAD (211 atoms): 1,456 s on 16 vCPUs (AMD EPYC).", "r²SCAN elastic band in our DFT code, 3 runs (211 atoms): 722 to 1,823 s each on 16 vCPUs (AMD EPYC, Intel Xeon).", "HSE06 relaxation in our DFT code (208 atoms): 221 s on 16 vCPUs (AMD EPYC).", "HSE06 single point with a search for lower states in our DFT code (208 atoms): 34 s on one H100.", "HSE06 relaxation of a reaction's end in our DFT code (211 atoms): 218 s on 16 vCPUs (AMD EPYC).", "HSE06 relaxation of a reaction's end in our DFT code (211 atoms): 16 s on one H100.", "HSE06 elastic band in our DFT code (211 atoms): 2,950 s on 32 vCPUs (Intel Xeon).", "HSE06 single point with a search for lower states in our DFT code, 3 runs (211 atoms): 437 to 828 s each on 32 vCPUs (AMD EPYC, Intel Xeon).", "HISS single point with a search for lower states in our DFT code, 3 runs (211 atoms): 429 to 925 s each on 32 vCPUs (AMD EPYC, Intel Xeon).", "HISS single point with a search for lower states in our DFT code (208 atoms): 58 s on one H200.", "RPBE single point with a search for lower states in our DFT code, 4 runs (208 to 211 atoms): 51 to 178 s each on 16 vCPUs (AMD EPYC, Intel Xeon).", "r²SCAN+rVV10 single point with a search for lower states in our DFT code, 4 runs (208 to 211 atoms): 75 to 228 s each on 16 vCPUs (AMD EPYC, Intel Xeon).", "r²SCAN displacements of hydrogen in our DFT code, 3 runs (211 atoms): 115 to 277 s each on 16 vCPUs (AMD EPYC, Intel Xeon)."]}